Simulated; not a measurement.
{"defect": "S in place of O", "place": "2.6 Å into the amorphous HfO₂ from interface 1, monolayer MoS₂ under amorphous HfO₂", "stack": "amorphous HfO₂ on monolayer MoS₂", "series": ["S on the O site of amorphous HfO₂ in a stack of amorphous HfO₂ on monolayer MoS₂, by its depth at interface 1, monolayer MoS₂ under amorphous HfO₂"], "model": "The clean cell has 198 atoms and is 12.7 × 11.0 Å in the plane. It repeats 6 Å of monolayer MoS₂ and 13 Å of amorphous HfO₂, with no vacuum. The periodic stack alternates unstrained monolayer MoS₂ with amorphous HfO₂, whose outermost O atoms are 11 Å apart, across van der Waals gaps. One S atom has a weak bond of 2.9 Å to an exposed Hf. The oxide's faces have 2.9 hydroxyl groups per nm². The oxide was melted and quenched alone, between flat walls, on the learned potential NEP89, and then annealed on the learned potential PET-MAD, while a restraint kept the film from polarising along the normal. This one was chosen from 8 that r²SCAN+rVV10 relaxed, by their energies, gaps, built-in fields and odd coordinations. r²SCAN+rVV10 aged it by keeping whichever of 252 local disturbances lowered it without ordering the glass further, and relaxed its atoms and its period. It is one model of many possible local structures.", "method": "Plane-wave PAW DFT in our DFT code, with waves that fade out about a cutoff of 510 eV and end at 561, the one k-point (¼, ¼, ¼) and 0.01 eV of Gaussian smearing. The meta-GGA r²SCAN and the screened hybrid HSE06 each relaxed all the atoms, at a fixed lattice. In this stack r²SCAN has rVV10 and HSE06 has D3(BJ), and the others have no dispersion. In the model that corrects for periodic images, the sheet has its bulk crystal's permittivities over one layer's spacing, and a further 0.6 Å of vacuum, with smoothed edges, parts it from the insulator on each side. That width was fitted to the far atoms' potentials in 58 charged states of such stacks with glasses, and in five with h-BN. The learned potential PET-MAD, which knows no charge, relaxed 40 starts near this site and proposed 16 forms. Rough neutral single points, and then the relaxed states' orbitals, suggested which charges could be stable with the Fermi level between about -0.8 and 3.7 eV on HSE06's scale below. No charge past ±4 was tried, nor past ±2 in a cell that differs from the clean one only by an O atom or an added H. This case is an exception, as its search went on to +6. r²SCAN relaxed the likeliest forms, and some that were built by rule, with the charge +6, +5, +4, +3, +2, +1 or 0. In each charge that it held, it also relaxed any new form among the lowest two that another learned potential found from those forms and 32 or more distortions. That search had two rounds, whose starts and forms are counted together, repeats included. The second had more and other distortions, and handed up to twice as many forms to r²SCAN. In the end, in the model of the images, one Gaussian and its dipole were replaced, unless that gave a lower energy, by three Gaussian charges of either sign, at the defect's centre and 4 Å above and below it, which add up to its own and are fitted to the far atoms' potential. The forms were then ranked again. HSE06 relaxed the lowest of them and further starts, with the charge +6, +4, +3, +2, +1 or 0. Each charge's lowest state was then solved again, in every functional, with a free spin and a search for lower electronic states. A charge counts only if it stays at the defect. Its periodic images are removed by this study's own solution of Komsa and Pasquarello's model, with a Gaussian charge and a fitted dipole between layers of calculated permittivity, lined up at the far atoms. As a check, HSE06 relaxed each state again in a cell of twice the area, without that search. A layer's band edges are calculated apart, in the same functional on a k-mesh, and lined up by the potential at its inner atoms. They are the bulk material's, and lack a thin layer's confinement, though a monolayer's are those of the lone sheet. A crystal's have r²SCAN's shift from spin–orbit coupling, which nothing else has, and a glass's lie in the tails of its bands. No energy has vibrations or temperature.", "known_errors": "Against 10 measured levels of dangling bonds at Si and SiC under SiO₂, HSE06 was 0.58 eV off on average (28% of the gap). That failed our check, as it did no better between like cases than predicting no change. On Si its +1/0 levels were on average 0.31 eV too low (28%), and its 0/−1 levels 0.13 eV too high (12%). On SiC those of a C adatom over a second-layer C, which may not be the measured centre, were 2.01 eV too high (62%). Against 46 measured levels of main-group defects in bulk crystals, placed in the middle of such stacks' channels, HSE06 gave a value for 43, and was 0.13 eV off on average (7% of the gap). That missed our marks, but beat predicting no change between like cases. Against 24 measured levels of transition metals placed likewise, HSE06 was 0.18 eV off on average (13% of the gap). That passed our check. Against 9 measured levels in insulators, which are less surely assigned, HSE06 gave a value for 7, and was 0.54 eV off on average (8% of the insulator's calculated gap), mostly too low. That missed our marks, but beat predicting no change between like cases. Against 36 measured valence offsets at insulators, HSE06 was 0.73 eV off on average (36% of their size), mostly too low. That missed our marks, but beat predicting no change between like cases. HSE06's isotropic hyperfine couplings were a median of 22% from 9 measured ones. That missed our marks, but beat predicting no change between like cases. A 4×4 k-mesh moved r²SCAN's formation energies of seven defects by up to 0.03 eV (about 1%) in a stack on Si that is 12 Å wide, and a Si vacancy's by 0.18 eV (about 5%) in one of 11 Å. The search for forms had one round unless the method says two, and it can miss a lower one, above all in a glass. After one round, a harder search put some charge over 0.1 eV lower in r²SCAN in 18 of 70 random defects, by 0.55 eV on average (19% of those formation energies) and up to 1.3. After two, a third round did so in 8 of 50 others, by 0.47 eV on average (23% of those formation energies) and up to 1.0. A state with fewer than two unpaired electrons had our DFT code's light search for lower electronic states, and its standard one lowered none of 180 such states. In 139 defects, VASP's r²SCAN levels on the same structures differed by 0.02 eV on average (0.8% of the first layer's HSE06 gap).", "notes": ["In r²SCAN charge +6 lies 0.72 eV lower, by its relaxation alone, once the defect has moved to a site nearby, which isn't counted here.", "In HSE06 these atoms have left their sites in the clean stack, by up to 3.1 Å: in charge +6, S199, Hf75 and O95; in charge +4, +3 and +2, S199 and Hf75; in charge +1, Hf75. The energies and levels of such a charge include that rearrangement.", "The defect may have further levels in its own layer's wider gap, since a charge whose orbital lies in the bands of monolayer MoS₂ can't be kept on it here.", "In charge +6 it lies 3.8 Å into the amorphous HfO₂ from interface 1, monolayer MoS₂ under amorphous HfO₂.", "At a level outside the gap of monolayer MoS₂, one of the two charges would in time give its carrier to those bands. It stays at the defect here, since this thin cell's gap is wider or its own atoms hold it."], "conventions": "Edges, levels and orbitals count from each functional's own valence edge of monolayer MoS₂, where that layer comes nearest to the defect. A formation energy has the Fermi level there, and exchanges atoms with orthorhombic S₈ and O₂ molecules. A solid element has its r²SCAN structure, a dense k-mesh, and no spin unless it's Cr, Mn, Fe, Co or Ni. Atoms keep their numbers in the clean stack. The near atoms' places count from the defect's centre, with z across the layers. Each is at its periodic image nearest that, so a bond may cross the cell's edge. An IAO charge is an atom's charge in our DFT code's intrinsic atomic orbitals. A distortion leaves out any shift of the whole sheet against the film.", "the_site_in_the_clean_stack_in_HSE06": {"atoms": [{"atom": "O166", "bonds_angstrom": ["Hf 1.987", "Hf 1.988", "Hf 2.337"], "bond_angles_degrees": [91.5, 105.6, 136.6], "iao_charge": -0.76}]}, "band_edges_eV": {"HSE06": {"monolayer MoS₂": {"valence": 0.0, "conduction": 2.12}, "amorphous HfO₂": {"valence": -0.84, "conduction": 4.72}}, "HISS": {"monolayer MoS₂": {"valence": 0.0, "conduction": 2.14}, "amorphous HfO₂": {"valence": -1.27, "conduction": 5.09}}, "TASK": {"monolayer MoS₂": {"valence": 0.0, "conduction": 1.76}, "amorphous HfO₂": {"valence": -0.37, "conduction": 4.95}}, "r²SCAN": {"monolayer MoS₂": {"valence": 0.0, "conduction": 1.73}, "amorphous HfO₂": {"valence": -0.43, "conduction": 3.98}}}, "lowest held charges as the Fermi level rises through the gap of monolayer MoS₂": {"HSE06": ["+6", "+4", "0"], "HISS": ["+6", "+4", "0"], "TASK": ["+6", "+4", "0"], "r²SCAN": ["+4", "0"]}, "charge_transition_levels": [{"charges": "+6/+4", "eV": {"HSE06": 0.5, "HISS": 0.6, "TASK": 0.36, "r²SCAN": 0.0}, "against monolayer MoS₂": {"in the gap": ["HSE06", "HISS", "TASK", "r²SCAN"]}, "in_HSE06": {"both_charges_can_be_the_lowest": true, "mass_weighted_distortion_angstrom_root_u": 18.6, "note": "The two charges differ in their bonds, so the distortion and any relaxation energy include that rebonding, which may have a barrier.", "from the edges of monolayer MoS₂, eV": {"over_valence": 0.5, "under_conduction": 1.62}, "from the edges of amorphous HfO₂, eV": {"over_valence": 1.33, "under_conduction": 4.22}, "eV in a cell of twice the area": 0.47}}, {"charges": "+4/+3", "eV": {"HSE06": 2.18, "HISS": 2.36, "TASK": 2.0, "r²SCAN": 1.62}, "against monolayer MoS₂": {"over the conduction edge": ["HSE06", "HISS", "TASK"], "in the gap": ["r²SCAN"]}, "in_HSE06": {"both_charges_can_be_the_lowest": false, "note": "The two charges differ in their bonds, so the distortion and any relaxation energy include that rebonding, which may have a barrier.", "from the edges of monolayer MoS₂, eV": {"over_valence": 2.18, "under_conduction": -0.06}, "from the edges of amorphous HfO₂, eV": {"over_valence": 3.02, "under_conduction": 2.54}, "eV in a cell of twice the area": 2.21}}, {"charges": "+4/0", "eV": {"HSE06": 1.24, "HISS": 1.33, "TASK": 0.94, "r²SCAN": 0.81}, "against monolayer MoS₂": {"in the gap": ["HSE06", "HISS", "TASK", "r²SCAN"]}, "in_HSE06": {"both_charges_can_be_the_lowest": true, "mass_weighted_distortion_angstrom_root_u": 27.9, "note": "The two charges differ in their bonds, so the distortion and any relaxation energy include that rebonding, which may have a barrier.", "from the edges of monolayer MoS₂, eV": {"over_valence": 1.24, "under_conduction": 0.88}, "from the edges of amorphous HfO₂, eV": {"over_valence": 2.07, "under_conduction": 3.48}, "eV in a cell of twice the area": 1.21}}, {"charges": "+3/+2", "eV": {"HSE06": 0.74, "HISS": 0.81, "TASK": 0.49, "r²SCAN": 0.43}, "against monolayer MoS₂": {"in the gap": ["HSE06", "HISS", "TASK", "r²SCAN"]}, "in_HSE06": {"both_charges_can_be_the_lowest": false, "note": "The two charges differ in their bonds, so the distortion and any relaxation energy include that rebonding, which may have a barrier.", "from the edges of monolayer MoS₂, eV": {"over_valence": 0.74, "under_conduction": 1.38}, "from the edges of amorphous HfO₂, eV": {"over_valence": 1.58, "under_conduction": 3.97}, "at the fixed atoms of charge +2": {"vertical_level_eV": -0.34, "relaxation_energy_eV": 1.08}, "eV in a cell of twice the area": 0.63}}, {"charges": "+2/+1", "eV": {"HSE06": 1.94, "HISS": 2.17, "TASK": 1.56, "r²SCAN": 1.33}, "against monolayer MoS₂": {"in the gap": ["HSE06", "TASK", "r²SCAN"], "over the conduction edge": ["HISS"]}, "in_HSE06": {"both_charges_can_be_the_lowest": false, "note": "The two charges differ in their bonds, so the distortion and any relaxation energy include that rebonding, which may have a barrier.", "from the edges of monolayer MoS₂, eV": {"over_valence": 1.94, "under_conduction": 0.18}, "from the edges of amorphous HfO₂, eV": {"over_valence": 2.78, "under_conduction": 2.78}, "eV in a cell of twice the area": 1.96}}, {"charges": "+1/0", "eV": {"HSE06": 0.08, "HISS": -0.03, "TASK": -0.3, "r²SCAN": -0.15}, "against monolayer MoS₂": {"in the gap": ["HSE06"], "under the valence edge": ["HISS", "TASK", "r²SCAN"]}, "in_HSE06": {"both_charges_can_be_the_lowest": false, "mass_weighted_distortion_angstrom_root_u": 27.7, "note": "The two charges differ in their bonds, so the distortion and any relaxation energy include that rebonding, which may have a barrier.", "from the edges of monolayer MoS₂, eV": {"over_valence": 0.08, "under_conduction": 2.04}, "from the edges of amorphous HfO₂, eV": {"over_valence": 0.92, "under_conduction": 4.64}, "at the fixed atoms of charge +1": {"vertical_level_eV": 1.83, "relaxation_energy_eV": 1.75}, "eV in a cell of twice the area": 0.05}}], "U = E(q+1) + E(q−1) − 2E(q), in eV, by q": {"+3": {"HSE06": -1.44, "HISS": -1.55, "TASK": -1.51, "r²SCAN": -1.19}, "+2": {"HSE06": 1.2, "HISS": 1.37, "TASK": 1.07, "r²SCAN": 0.9}, "+1": {"HSE06": -1.86, "HISS": -2.2, "TASK": -1.86, "r²SCAN": -1.47}}, "charge_states": [{"charge": "+6", "formation_energy_eV": {"HSE06": -2.09, "HISS": -2.21, "r²SCAN": 0.93}, "in_HSE06": {"net_spin_moment_mu_B": 0, "atoms": [{"atom": "S199", "bonds_angstrom": {"O95": 1.478, "O132": 1.519, "O143": 1.522, "Hf83": 2.613}, "bond_angles_degrees": [105.2, 107.1, 108.0, 108.4, 110.0, 117.6], "iao_charge": 1.8}, {"atom": "Hf52", "bonds_angstrom": {"O174": 2.028, "O186": 2.038, "O159": 2.068, "O108": 2.078, "O168": 2.127, "O143": 2.294}, "iao_charge": 1.59, "iao_charge_in_the_clean_stack": 1.61}, {"atom": "O95", "bonds_angstrom": {"S199": 1.478, "Hf75": 2.188, "Hf70": 2.723}, "bond_angles_degrees": [90.7, 133.2, 134.8], "iao_charge": -0.81, "iao_charge_in_the_clean_stack": -0.81}, {"atom": "Hf59", "bonds_angstrom": {"O99": 1.993, "O167": 2.036, "O180": 2.049, "O120": 2.093, "O113": 2.104, "O155": 2.422}, "iao_charge": 1.57, "iao_charge_in_the_clean_stack": 1.55}, {"atom": "O132", "bonds_angstrom": {"S199": 1.519, "Hf67": 2.239, "Hf56": 2.647}, "bond_angles_degrees": [108.7, 110.9, 129.9], "iao_charge": -0.84, "iao_charge_in_the_clean_stack": -0.74}, {"atom": "Hf67", "bonds_angstrom": {"O175": 1.996, "O182": 2.024, "O174": 2.033, "O113": 2.047, "O144": 2.218, "O132": 2.239}, "iao_charge": 1.53, "iao_charge_in_the_clean_stack": 1.52}, {"atom": "O143", "bonds_angstrom": {"S199": 1.522, "Hf52": 2.294, "Hf77": 2.438}, "bond_angles_degrees": [97.8, 120.8, 140.3], "iao_charge": -0.83, "iao_charge_in_the_clean_stack": -0.79}, {"atom": "Hf74", "bonds_angstrom": {"O99": 1.923, "O139": 2.013, "O144": 2.027, "O162": 2.069, "O98": 2.147}, "iao_charge": 1.59, "iao_charge_in_the_clean_stack": 1.54}], "new_bonds_angstrom": {"S2–Hf75": 2.68, "S4–Hf75": 2.79, "S10–Hf75": 2.93, "Hf52–O143": 2.29, "Hf70–O95": 2.72, "Hf77–O143": 2.44, "Hf77–O160": 2.55, "Hf83–S199": 2.61, "Hf93–O130": 2.32, "O95–S199": 1.48, "O132–S199": 1.52, "O143–S199": 1.52}, "broken_bonds_angstrom": {"Hf52–O95": 4.61, "Hf59–O132": 3.19, "Hf67–O143": 3.51, "Hf74–O143": 3.58, "Hf75–O143": 3.49, "Hf77–O95": 3.86, "Hf79–O169": 2.88, "Hf93–O180": 3.19}, "largest_move_of_a_host_atom_angstrom": {"within 5 Å": 3.02, "beyond": 0.51}, "included_correction_for_periodic_images_eV": 2.15, "near_atoms_angstrom": {"O95": [-0.51, 1.42, -0.2], "S199": [-0.08, 1.65, 1.2], "O127": [-1.43, -1.0, -1.53], "O190": [1.16, -1.88, -0.84], "O148": [-0.26, -2.02, 1.55], "Hf69": [2.5, -0.34, -0.61], "Hf89": [-0.78, -2.45, -0.42], "O129": [2.24, -0.5, 1.39], "O160": [1.85, 1.43, -1.32], "Hf83": [0.47, -0.45, 2.66], "O126": [-2.91, -0.1, 0.65], "Hf75": [0.13, 2.16, -2.15], "O143": [1.11, 2.59, 1.17], "Hf70": [-2.76, 0.36, -1.3], "O132": [-1.24, 2.36, 1.86], "O128": [-1.74, 1.75, -2.22], "O108": [1.25, 1.29, 3.54], "Hf56": [-3.13, 0.65, 2.58], "O139": [0.54, 3.88, -1.22], "O98": [0.45, -4.15, 0.09], "O178": [3.58, -2.11, -1.06], "Hf77": [2.61, 3.68, -0.41], "O99": [-2.34, 4.03, -0.45], "O162": [-1.43, -4.19, -1.52], "Hf52": [2.32, 3.01, 3.08], "O155": [-4.61, 2.01, -0.93], "O180": [-4.28, 2.13, 2.03], "Hf74": [-0.79, 5.17, -0.43], "Hf67": [-1.24, 4.07, 3.32], "Hf59": [-3.92, 3.65, 0.71], "O168": [2.97, 4.28, 1.51], "O174": [0.78, 4.29, 3.36], "O175": [-1.15, 2.66, 4.72], "O144": [-0.82, 5.4, 1.59], "O113": [-3.04, 4.48, 2.43], "O186": [2.15, 3.1, 5.11], "O159": [4.29, 3.15, 3.7], "O167": [-4.37, -5.35, 0.59], "O120": [-6.01, 3.59, 0.74], "O182": [-1.23, 5.24, 4.97]}}, "change of HSE06's formation energy in a cell of twice the area, eV": 0.06}, {"charge": "+4", "formation_energy_eV": {"HSE06": -1.1, "HISS": -1.02, "r²SCAN": 0.92}, "in_HSE06": {"net_spin_moment_mu_B": 0, "atoms": [{"atom": "S199", "bonds_angstrom": {"O143": 1.56, "O95": 1.597, "Hf75": 2.757, "Hf83": 2.925}, "bond_angles_degrees": [92.4, 98.3, 100.0, 105.2, 116.5, 134.1], "iao_charge": 0.93}, {"atom": "Hf75", "bonds_angstrom": {"O128": 1.898, "O160": 1.925, "O139": 2.013, "S2": 2.747, "S199": 2.757, "S4": 2.807, "S10": 2.86}, "iao_charge": 1.25, "iao_charge_in_the_clean_stack": 1.46}, {"atom": "O95", "bonds_angstrom": {"S199": 1.597, "Hf77": 2.28, "Hf52": 2.316}, "bond_angles_degrees": [100.3, 109.8, 114.4], "iao_charge": -0.79, "iao_charge_in_the_clean_stack": -0.81}, {"atom": "O143", "bonds_angstrom": {"S199": 1.56, "Hf74": 2.258, "Hf67": 2.274}, "bond_angles_degrees": [102.5, 121.6, 131.5], "iao_charge": -0.76, "iao_charge_in_the_clean_stack": -0.79}, {"atom": "Hf92", "bonds_angstrom": {"O171": 1.961, "O148": 2.07, "O187": 2.084, "O144": 2.122, "O98": 2.233, "O116": 2.281, "O145": 2.729}, "iao_charge": 1.59, "iao_charge_in_the_clean_stack": 1.55}, {"atom": "O174", "bonds_angstrom": {"Hf52": 2.027, "Hf67": 2.122, "Hf65": 2.135}, "bond_angles_degrees": [106.8, 109.5, 123.8], "iao_charge": -0.77, "iao_charge_in_the_clean_stack": -0.8}], "new_bonds_angstrom": {"S2–Hf75": 2.75, "S4–Hf75": 2.81, "S10–Hf75": 2.86, "Hf75–S199": 2.76, "Hf83–S199": 2.93, "O95–S199": 1.6, "O143–S199": 1.56}, "broken_bonds_angstrom": {"Hf75–O95": 3.42, "Hf75–O143": 3.51, "Hf92–O174": 3.12}, "largest_move_of_a_host_atom_angstrom": {"within 5 Å": 1.67, "beyond": 0.23}, "included_correction_for_periodic_images_eV": 1.16, "near_atoms_angstrom": {"S199": [0.42, 1.94, 0.62], "O127": [-1.43, -1.08, -1.5], "O148": [-0.3, -1.96, 1.42], "O190": [1.21, -2.04, -0.88], "Hf83": [0.4, -0.31, 2.48], "O160": [1.74, 0.98, -1.69], "O129": [2.23, -0.57, 1.36], "Hf69": [2.56, -0.44, -0.63], "Hf89": [-0.77, -2.57, -0.48], "O128": [-1.5, 1.69, -1.71], "O126": [-2.95, -0.14, 0.64], "Hf75": [0.29, 2.17, -2.13], "O95": [1.98, 2.2, 0.84], "Hf70": [-2.8, 0.29, -1.27], "O143": [-0.11, 3.3, 1.16], "O132": [-2.27, 2.34, 1.91], "O145": [1.27, -1.63, 3.61], "O139": [0.8, 3.9, -1.24], "S2": [0.33, 0.42, -4.24], "O98": [0.51, -4.28, 0.23], "O178": [3.65, -2.14, -1.05], "Hf92": [0.09, -3.75, 2.36], "O116": [2.31, -3.53, 1.87], "Hf77": [2.85, 3.88, -0.43], "Hf52": [2.34, 3.06, 2.96], "Hf74": [-0.69, 4.99, -0.22], "Hf67": [-1.24, 3.82, 3.07], "O187": [-1.75, -3.55, 3.31], "S4": [-1.23, 3.25, -4.23], "O174": [0.8, 4.34, 3.29], "S10": [1.95, 3.2, -4.22], "O144": [-1.11, -5.37, 1.71], "O171": [0.8, -4.02, 4.17], "Hf65": [1.11, 5.19, 5.23]}}, "change of HSE06's formation energy in a cell of twice the area, eV": 0.01, "higher_forms_without_the_electronic_search": {"r²SCAN": [{"eV_higher": 0.75, "net_spin_moment_mu_B": 0, "new_bonds_angstrom": {"S2–Hf75": 2.79, "S4–Hf75": 2.8, "S10–Hf75": 2.9, "Hf75–S199": 2.93, "Hf83–S199": 2.9, "Hf92–O145": 2.56, "O132–S199": 1.62, "O143–S199": 1.58}, "broken_bonds_angstrom": {"Hf67–O132": 3.07, "Hf75–O95": 3.79, "Hf75–O143": 3.62, "Hf92–O174": 3.22}}, {"eV_higher": 0.79, "net_spin_moment_mu_B": 0, "new_bonds_angstrom": {"S2–Hf75": 2.65, "S4–Hf75": 2.7, "S10–Hf75": 2.77, "Hf52–O107": 2.8, "Hf52–S199": 2.6, "Hf77–S199": 2.7, "Hf83–O95": 2.18, "O95–S199": 1.57, "O143–S199": 1.56}, "broken_bonds_angstrom": {"Hf52–O95": 3.66, "Hf52–O143": 3.2, "Hf75–O95": 3.32, "Hf75–O143": 3.61, "Hf77–O95": 3.94, "Hf92–O174": 3.17}}, {"eV_higher": 0.92, "net_spin_moment_mu_B": 0, "new_bonds_angstrom": {"S2–Hf75": 2.68, "S4–Hf75": 2.76, "S10–Hf75": 2.83, "Hf69–S199": 2.58, "Hf75–S199": 2.57, "Hf77–O143": 2.25, "Hf77–O160": 2.68, "Hf83–O95": 2.1, "O95–S199": 1.53, "O143–S199": 1.63}, "broken_bonds_angstrom": {"Hf52–O95": 3.84, "Hf67–O143": 4.08, "Hf74–O143": 3.98, "Hf75–O95": 3.72, "Hf75–O143": 3.37, "Hf77–O95": 4.59, "Hf92–O174": 3.1}}]}}, {"charge": "+3", "formation_energy_eV": {"HSE06": 1.08, "HISS": 1.34, "r²SCAN": 2.54}, "in_HSE06": {"net_spin_moment_mu_B": 1, "atoms": [{"atom": "S199", "bonds_angstrom": {"O143": 1.583, "Hf75": 2.719, "Hf83": 2.851}, "bond_angles_degrees": [106.3, 114.0, 138.3], "iao_charge": 0.49}, {"atom": "Hf75", "bonds_angstrom": {"O128": 1.911, "O160": 1.921, "O139": 1.996, "S199": 2.719, "S2": 2.763, "S4": 2.857, "S10": 2.877}, "iao_charge": 1.26, "iao_charge_in_the_clean_stack": 1.46}, {"atom": "O95", "bonds_angstrom": {"Hf77": 2.064, "Hf52": 2.072}, "bond_angles_degrees": [105.7], "iao_charge": -0.8, "iao_charge_in_the_clean_stack": -0.81}, {"atom": "O143", "bonds_angstrom": {"S199": 1.583, "Hf67": 2.276, "Hf74": 2.31}, "bond_angles_degrees": [99.8, 117.4, 126.7], "iao_charge": -0.72, "iao_charge_in_the_clean_stack": -0.79}, {"atom": "Hf92", "bonds_angstrom": {"O171": 1.96, "O148": 2.066, "O187": 2.096, "O144": 2.131, "O98": 2.21, "O116": 2.276, "O145": 2.698}, "iao_charge": 1.58, "iao_charge_in_the_clean_stack": 1.55}, {"atom": "O174", "bonds_angstrom": {"Hf52": 2.069, "Hf67": 2.101, "Hf65": 2.121}, "bond_angles_degrees": [109.6, 109.7, 122.1], "iao_charge": -0.78, "iao_charge_in_the_clean_stack": -0.8}], "new_bonds_angstrom": {"S2–Hf75": 2.76, "S4–Hf75": 2.86, "S10–Hf75": 2.88, "Hf75–S199": 2.72, "Hf83–S199": 2.85, "O143–S199": 1.58}, "broken_bonds_angstrom": {"Hf75–O95": 3.67, "Hf75–O143": 3.51, "Hf92–O174": 3.11}, "largest_move_of_a_host_atom_angstrom": {"within 5 Å": 1.65, "beyond": 0.3}, "hirshfeld_spins": {"S199": 0.58, "O95": 0.17}, "hyperfine_couplings_MHz": [{"atom": "S199", "isotope": "S-33", "isotropic": 48.3, "principal_values": [-26.3, -22.2, 193.4]}, {"atom": "O95", "isotope": "O-17", "isotropic": -74.8, "principal_values": [-132.9, -46.0, -45.5]}, {"atom": "O143", "isotope": "O-17", "isotropic": -5.6, "principal_values": [-33.4, 7.2, 9.4]}, {"atom": "O132", "isotope": "O-17", "isotropic": -10.2, "principal_values": [-19.5, -5.7, -5.5]}], "localised_orbitals": [{"eV": -0.42, "spin": "up", "filling": 1.0, "share_on_the_near_atoms": 0.86, "largest_shares": {"S199": 0.45, "O95": 0.19, "O143": 0.08}}, {"eV": 1.95, "spin": "down", "filling": 0.0, "share_on_the_near_atoms": 0.87, "largest_shares": {"S199": 0.51, "O95": 0.14}}], "included_correction_for_periodic_images_eV": 0.65, "near_atoms_angstrom": {"S199": [0.03, 1.79, 0.58], "O127": [-1.4, -1.06, -1.47], "O148": [-0.29, -1.95, 1.43], "O190": [1.23, -2.02, -0.84], "Hf83": [0.42, -0.3, 2.49], "O160": [1.7, 0.94, -1.72], "Hf69": [2.57, -0.38, -0.56], "Hf89": [-0.73, -2.57, -0.46], "O129": [2.25, -0.59, 1.41], "O128": [-1.59, 1.69, -1.93], "O126": [-2.95, -0.12, 0.64], "Hf75": [0.25, 2.15, -2.11], "Hf70": [-2.8, 0.29, -1.28], "O95": [2.33, 2.23, 0.91], "O143": [-0.05, 3.23, 1.22], "O132": [-2.27, 2.36, 1.95], "O139": [0.8, 3.85, -1.22], "O145": [1.27, -1.64, 3.63], "S2": [0.28, 0.42, -4.26], "O98": [0.53, -4.26, 0.26], "O178": [3.65, -2.11, -1.02], "Hf92": [0.13, -3.74, 2.38], "O116": [2.34, -3.51, 1.9], "Hf77": [2.86, 3.78, -0.35], "Hf52": [2.34, 3.04, 2.82], "Hf74": [-0.63, 4.98, -0.19], "Hf67": [-1.21, 3.83, 3.08], "O187": [-1.73, -3.55, 3.31], "S4": [-1.27, 3.25, -4.26], "O174": [0.81, 4.36, 3.29], "S10": [1.89, 3.19, -4.23], "O144": [-1.08, -5.37, 1.73], "O171": [0.82, -4.02, 4.19], "Hf65": [1.14, 5.17, 5.21]}}, "change of HSE06's formation energy in a cell of twice the area, eV": 0.03, "higher_forms_without_the_electronic_search": {"HSE06": [{"eV_higher": 0.1, "net_spin_moment_mu_B": 1, "new_bonds_angstrom": {"S2–Hf75": 2.75, "S4–Hf75": 2.83, "S10–Hf75": 2.86, "Hf75–S199": 2.7, "Hf83–S199": 2.76, "O95–S199": 1.63, "O143–S199": 2.06}, "broken_bonds_angstrom": {"Hf75–O95": 3.37, "Hf75–O143": 3.73}}], "r²SCAN": [{"eV_higher": 0.09, "net_spin_moment_mu_B": 1, "new_bonds_angstrom": {"S2–Hf75": 2.73, "S4–Hf75": 2.81, "S10–Hf75": 2.87, "Hf75–S199": 2.69, "Hf83–S199": 2.76, "O95–S199": 1.65, "O143–S199": 2.11}, "broken_bonds_angstrom": {"Hf75–O95": 3.36, "Hf75–O143": 3.76}}]}}, {"charge": "+2", "formation_energy_eV": {"HSE06": 1.83, "HISS": 2.14, "r²SCAN": 2.97}, "in_HSE06": {"net_spin_moment_mu_B": 0, "atoms": [{"atom": "S199", "bonds_angstrom": {"O143": 1.666, "Hf75": 2.636, "Hf83": 2.771, "Hf70": 3.177}, "bond_angles_degrees": [73.5, 102.6, 106.7, 106.9, 130.9, 138.1], "iao_charge": 0.11}, {"atom": "Hf75", "bonds_angstrom": {"O160": 1.921, "O128": 1.924, "O139": 1.987, "S199": 2.636, "S2": 2.759, "S10": 3.007}, "iao_charge": 1.28, "iao_charge_in_the_clean_stack": 1.46}, {"atom": "O95", "bonds_angstrom": {"Hf52": 1.995, "Hf77": 2.007}, "bond_angles_degrees": [108.0], "iao_charge": -0.79, "iao_charge_in_the_clean_stack": -0.81}, {"atom": "O143", "bonds_angstrom": {"S199": 1.666, "Hf67": 2.283, "Hf74": 2.326, "Hf52": 2.827}, "bond_angles_degrees": [89.9, 96.3, 107.8, 115.3, 121.2, 124.8], "iao_charge": -0.73, "iao_charge_in_the_clean_stack": -0.79}], "new_bonds_angstrom": {"S2–Hf75": 2.76, "S10–Hf75": 3.01, "Hf70–S199": 3.18, "Hf75–S199": 2.64, "Hf83–S199": 2.77, "O143–S199": 1.67}, "broken_bonds_angstrom": {"Hf75–O95": 3.71, "Hf75–O143": 3.41}, "largest_move_of_a_host_atom_angstrom": {"within 5 Å": 1.56, "beyond": 0.3}, "localised_orbitals": [{"eV": -0.13, "spin": "both", "filling": 1.0, "share_on_the_near_atoms": 0.88, "largest_shares": {"S199": 0.52, "O143": 0.11}}], "included_correction_for_periodic_images_eV": 0.3, "near_atoms_angstrom": {"S199": [-0.27, 1.57, 0.52], "O127": [-1.29, -1.0, -1.36], "Hf83": [0.4, -0.31, 2.44], "O148": [-0.29, -2.02, 1.44], "O190": [1.24, -2.07, -0.82], "Hf69": [2.56, -0.39, -0.54], "O160": [1.77, 0.88, -1.8], "O129": [2.25, -0.62, 1.44], "Hf89": [-0.71, -2.62, -0.45], "Hf75": [0.27, 2.06, -2.02], "Hf70": [-2.67, 0.35, -1.17], "O126": [-2.96, -0.17, 0.72], "O128": [-1.61, 1.68, -2.14], "O143": [-0.08, 3.07, 1.22], "O95": [2.53, 2.23, 0.92], "O132": [-2.36, 2.36, 2.04], "O139": [0.84, 3.77, -1.18], "O178": [3.64, -2.12, -1.0], "S2": [0.29, 0.5, -4.29], "Hf52": [2.3, 3.01, 2.74], "Hf77": [2.9, 3.74, -0.35], "Hf74": [-0.6, 4.88, -0.14], "Hf67": [-1.23, 3.79, 3.06], "S10": [1.9, 3.26, -4.24]}}, "change of HSE06's formation energy in a cell of twice the area, eV": -0.09, "higher_forms_without_the_electronic_search": {"HSE06": [{"eV_higher": 0.09, "net_spin_moment_mu_B": 0, "new_bonds_angstrom": {"S2–Hf75": 2.74, "S4–Hf75": 2.88, "S10–Hf75": 2.87, "Hf52–O143": 2.21, "Hf58–O159": 2.57, "Hf69–S199": 2.69, "Hf75–S199": 2.6, "Hf83–S199": 2.68, "O95–S199": 1.67}, "broken_bonds_angstrom": {"Hf75–O95": 3.3, "Hf75–O143": 3.94}}], "r²SCAN": [{"eV_higher": 0.11, "net_spin_moment_mu_B": 0, "new_bonds_angstrom": {"S2–Hf75": 2.72, "S4–Hf75": 2.84, "S10–Hf75": 2.89, "Hf58–O159": 2.57, "Hf69–S199": 2.69, "Hf75–S199": 2.6, "Hf83–S199": 2.68, "O95–S199": 1.7}, "broken_bonds_angstrom": {"Hf75–O95": 3.29, "Hf75–O143": 3.92}}, {"eV_higher": 0.46, "net_spin_moment_mu_B": 0, "new_bonds_angstrom": {"Hf58–O159": 2.44, "Hf69–S199": 3.19, "Hf75–S199": 2.44, "Hf83–S199": 2.5, "O127–S199": 1.66}}]}}, {"charge": "+1", "formation_energy_eV": {"HSE06": 3.77, "HISS": 4.32, "r²SCAN": 4.3}, "in_HSE06": {"net_spin_moment_mu_B": 1, "atoms": [{"atom": "S199", "bonds_angstrom": {"Hf75": 2.543, "Hf83": 2.668, "Hf70": 2.847}, "bond_angles_degrees": [79.0, 116.4, 150.6], "iao_charge": -0.26}, {"atom": "O143", "bonds_angstrom": {"Hf74": 2.143, "Hf67": 2.147, "Hf52": 2.273}, "bond_angles_degrees": [99.9, 100.4, 132.5], "iao_charge": -0.71, "iao_charge_in_the_clean_stack": -0.79}, {"atom": "Hf75", "bonds_angstrom": {"O160": 1.924, "O128": 1.933, "O139": 1.979, "S199": 2.543, "S2": 2.737, "S10": 3.106}, "iao_charge": 1.28, "iao_charge_in_the_clean_stack": 1.46}, {"atom": "O95", "bonds_angstrom": {"Hf52": 1.97, "Hf77": 2.012}, "bond_angles_degrees": [107.7], "iao_charge": -0.77, "iao_charge_in_the_clean_stack": -0.81}], "new_bonds_angstrom": {"S2–Hf75": 2.74, "S10–Hf75": 3.11, "Hf52–O143": 2.27, "Hf58–O159": 2.62, "Hf70–S199": 2.85, "Hf75–S199": 2.54, "Hf83–S199": 2.67}, "broken_bonds_angstrom": {"Hf75–O95": 3.59, "Hf75–O143": 3.68}, "largest_move_of_a_host_atom_angstrom": {"within 5 Å": 1.54, "beyond": 0.3}, "hirshfeld_spins": {"S199": 0.52, "O143": 0.27}, "hyperfine_couplings_MHz": [{"atom": "S199", "isotope": "S-33", "isotropic": 71.4, "principal_values": [12.4, 13.1, 188.6]}, {"atom": "O143", "isotope": "O-17", "isotropic": -82.5, "principal_values": [-178.9, -34.4, -34.2]}, {"atom": "O127", "isotope": "O-17", "isotropic": -10.6, "principal_values": [-27.0, -2.5, -2.3]}, {"atom": "O174", "isotope": "O-17", "isotropic": -10.0, "principal_values": [-19.6, -5.2, -5.1]}], "localised_orbitals": [{"eV": -0.8, "spin": "up", "filling": 1.0, "share_on_the_near_atoms": 0.49, "largest_shares": {"S199": 0.24, "O95": 0.09, "O132": 0.05}}, {"eV": -0.58, "spin": "up", "filling": 1.0, "share_on_the_near_atoms": 0.54, "largest_shares": {"S199": 0.28, "O143": 0.14, "O127": 0.05}}, {"eV": 1.59, "spin": "down", "filling": 0.0, "share_on_the_near_atoms": 0.89, "largest_shares": {"S199": 0.48, "O143": 0.23}}], "included_correction_for_periodic_images_eV": 0.07, "near_atoms_angstrom": {"S199": [-0.22, 1.05, 0.34], "O127": [-1.35, -1.24, -1.4], "Hf83": [0.4, -0.42, 2.48], "Hf69": [2.49, -0.49, -0.52], "O190": [1.21, -2.19, -0.75], "O148": [-0.26, -2.2, 1.56], "Hf75": [0.34, 1.91, -1.99], "Hf70": [-2.54, 0.26, -1.11], "O160": [1.88, 0.76, -1.91], "O129": [2.27, -0.7, 1.48], "Hf89": [-0.72, -2.77, -0.35], "O126": [-2.96, -0.23, 0.77], "O128": [-1.55, 1.58, -2.19], "O95": [2.51, 2.26, 0.85], "O143": [0.07, 3.32, 1.41], "O132": [-2.3, 2.32, 1.97], "O139": [0.88, 3.66, -1.22], "O178": [3.61, -2.19, -0.95], "S2": [0.36, 0.5, -4.33], "Hf52": [2.01, 3.09, 2.57], "Hf74": [-0.56, 4.72, -0.09], "Hf77": [2.92, 3.74, -0.45], "Hf67": [-1.26, 3.82, 3.01], "S10": [1.97, 3.26, -4.26]}}, "change of HSE06's formation energy in a cell of twice the area, eV": -0.07}, {"charge": "0", "formation_energy_eV": {"HSE06": 3.85, "HISS": 4.29, "r²SCAN": 4.15}, "in_HSE06": {"net_spin_moment_mu_B": 0, "atoms": [{"atom": "S199", "bonds_angstrom": {"Hf75": 2.442, "Hf83": 2.526, "Hf69": 2.638, "Hf89": 2.723, "Hf70": 3.109}, "iao_charge": -0.5}, {"atom": "Hf69", "bonds_angstrom": {"O124": 2.021, "O95": 2.038, "O129": 2.045, "O160": 2.07, "O178": 2.273, "S199": 2.638}, "iao_charge": 1.53, "iao_charge_in_the_clean_stack": 1.56}, {"atom": "O190", "bonds_angstrom": {"Hf89": 1.939, "Hf63": 2.002}, "bond_angles_degrees": [114.3], "iao_charge": -0.75, "iao_charge_in_the_clean_stack": -0.79}, {"atom": "Hf75", "bonds_angstrom": {"O128": 1.94, "O139": 2.028, "O160": 2.065, "O143": 2.066, "S199": 2.442, "O99": 2.828}, "iao_charge": 1.38, "iao_charge_in_the_clean_stack": 1.46}, {"atom": "O95", "bonds_angstrom": {"Hf52": 2.026, "Hf69": 2.038, "Hf77": 2.265}, "bond_angles_degrees": [103.5, 104.1, 151.4], "iao_charge": -0.77, "iao_charge_in_the_clean_stack": -0.81}], "new_bonds_angstrom": {"Hf69–O95": 2.04, "Hf69–S199": 2.64, "Hf70–S199": 3.11, "Hf75–O99": 2.83, "Hf75–S199": 2.44, "Hf77–O160": 2.24, "Hf83–S199": 2.53, "Hf89–S199": 2.72}, "broken_bonds_angstrom": {"Hf69–O190": 3.78, "Hf75–O95": 3.26}, "largest_move_of_a_host_atom_angstrom": {"within 5 Å": 0.94, "beyond": 0.38}, "included_correction_for_periodic_images_eV": 0.0, "near_atoms_angstrom": {"S199": [0.0, 0.0, 0.0], "Hf75": [-0.12, 2.3, -0.81], "Hf83": [0.32, -0.4, 2.47], "Hf69": [2.61, 0.4, -0.12], "O148": [-0.37, -2.16, 1.54], "Hf89": [-0.85, -2.54, -0.49], "O129": [2.27, -0.48, 1.7], "O127": [-1.91, -1.43, -1.73], "O160": [1.83, 1.88, -1.34], "O128": [-1.65, 1.69, -1.84], "Hf70": [-2.82, 0.2, -1.3], "O126": [-3.07, -0.22, 0.61], "O190": [0.86, -2.71, -1.38], "O143": [-0.13, 3.31, 0.99], "O95": [2.57, 2.09, 1.02], "O132": [-2.3, 2.22, 1.78], "O178": [3.19, -1.76, -0.54], "Hf63": [2.28, -3.61, -0.28], "O139": [0.59, 4.13, -1.31], "O124": [4.55, 0.32, -0.67], "O99": [-2.38, 3.94, -0.4], "Hf77": [2.72, 3.76, -0.5], "Hf52": [2.22, 3.04, 2.77]}}, "change of HSE06's formation energy in a cell of twice the area, eV": -0.1, "higher_forms_without_the_electronic_search": {"HSE06": [{"eV_higher": 0.08, "net_spin_moment_mu_B": 0, "new_bonds_angstrom": {"Hf52–O143": 2.27, "Hf69–O95": 1.99, "Hf69–S199": 2.6, "Hf74–O190": 2.31, "Hf75–O99": 2.21, "Hf75–S199": 2.55, "Hf77–O160": 2.16, "Hf83–S199": 2.55, "Hf89–S199": 2.64}, "broken_bonds_angstrom": {"Hf69–O190": 4.54, "Hf74–O143": 3.18, "Hf75–O95": 3.5, "Hf89–O98": 3.57}}], "r²SCAN": [{"eV_higher": 0.09, "net_spin_moment_mu_B": 0, "new_bonds_angstrom": {"Hf69–S199": 2.93, "Hf70–S199": 2.69, "Hf75–S199": 2.4, "Hf83–S199": 2.42, "Hf89–S199": 2.75}}, {"eV_higher": 0.21, "net_spin_moment_mu_B": 0, "new_bonds_angstrom": {"S2–Hf75": 2.71, "S4–Hf75": 2.93, "Hf69–O95": 2.07, "Hf69–S199": 2.7, "Hf70–S199": 2.74, "Hf75–S199": 2.46, "Hf77–O160": 2.38, "Hf83–S199": 2.64}, "broken_bonds_angstrom": {"Hf69–O190": 3.84, "Hf75–O95": 3.65, "Hf75–O143": 3.67}}, {"eV_higher": 0.36, "net_spin_moment_mu_B": 0, "new_bonds_angstrom": {"S2–Hf75": 2.79, "Hf58–O159": 2.47, "Hf69–S199": 2.87, "Hf70–S199": 2.69, "Hf75–S199": 2.41, "Hf83–S199": 2.57}, "broken_bonds_angstrom": {"Hf70–O155": 2.84, "Hf75–O95": 3.42, "Hf75–O143": 3.66}}]}}], "to_add_to_HSE06's_formation_energies_eV": {"with S from monolayer MoS₂ that is in equilibrium with the element Mo": 1.45, "with O from amorphous HfO₂ that is in equilibrium with the element Hf": -5.25}, "charges_tried_and_not_held": {"r²SCAN": {"+5": "a hole lay in the stack's own filled states, wholly or in part"}}, "agreement_of_the_functionals": {"formation_energies_of_one_sign": "4 of 6"}, "run_times": ["r²SCAN relaxation in our DFT code (198 atoms): 98 s on 16 vCPUs (AMD EPYC).", "search of the defect's forms with the learned potential PET-MAD, 2 runs (198 atoms): 242 to 284 s each on 16 vCPUs (AMD EPYC).", "r²SCAN single point with a search for lower states in our DFT code (198 atoms): 454 s on 16 vCPUs (AMD EPYC).", "r²SCAN rough single points on the proposed forms in our DFT code, 4 runs (198 atoms): 181 to 201 s each on 16 vCPUs (AMD EPYC 9755).", "r²SCAN relaxation in our DFT code, 33 runs (198 atoms): 14 to 29 s each on one H100.", "relaxations with a learned potential, and not DFT, 11 runs (198 atoms): 7 to 14 s each on one shared H100.", "r²SCAN single point with a search for lower states in our DFT code, 6 runs (198 atoms): 16 to 38 s each on one H100.", "HSE06 relaxation in our DFT code (198 atoms): 648 s on 16 vCPUs (AMD EPYC).", "HSE06 single point with a search for lower states in our DFT code (198 atoms): 58 s on one H200.", "HSE06 relaxation in our DFT code, 15 runs (198 to 396 atoms): 20 to 143 s each on one H100.", "HSE06 single point with a search for lower states in our DFT code, 8 runs (198 atoms): 52 to 85 s each on one H100.", "HISS single point with a search for lower states in our DFT code, 7 runs (198 atoms): 75 to 92 s each on one H100.", "TASK single point with a search for lower states in our DFT code, 6 runs (198 atoms): 21 to 29 s each on one H100.", "TASK single point with a search for lower states in our DFT code (198 atoms): 451 s on 16 vCPUs (AMD EPYC).", "HSE06 relaxation in our DFT code (396 atoms): 50 s on one H200."]}